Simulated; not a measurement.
{"series": "Permittivity and gap: a (001) superlattice of rock-salt MgO and another oxide, with 1 and 1 planes of cations in turn, stress-free", "what_changes": "that oxide", "about": "These values are gathered from the members' own records, and the series may have further members that aren't given here. A pair of members is compared in the methods that have both. The methods disagree on it if two put it in opposite orders, each by more than any stated margin, and it's otherwise too close to tell if one is within that margin. Signs are counted likewise. A percentage is null where the mean size is within the margin. Agreement between methods doesn't show that they're right.", "quantities": [{"quantity": "1000 over the static permittivity normal to the layers", "methods_and_checks": ["DFT in VASP at 0 K, in small ordered cells, from structures that the learned potential PET-MAD proposed. Each functional has its own relaxations. Of the checks against measurements that bear on such cells, r²SCAN+rVV10 passed 2 and missed none, as the members' records say. None was of a superlattice. Measured films of about Mg₁₃Be₃O₁₆ have a permittivity of 18 (Lee and others), nearly twice MgO's, which this method misses: r²SCAN+rVV10 gives about 9.6, against MgO's 9.5."], "members": [{"member": "BeO", "note": "By formal charges, its ions' shifts give a polarisation in µC/cm² of 57.5 in r²SCAN+rVV10, 56.8 in PBEsol and 57.3 in the LDA. Its own record lists a doubt.", "r²SCAN+rVV10": 133.6, "PBEsol": 130.9, "LDA": 132.1}, {"member": "CaO", "r²SCAN+rVV10": 19.5, "PBEsol": 22.7, "LDA": 27.4}, {"member": "ZnO", "r²SCAN+rVV10": 69.0, "PBEsol": 62.7, "LDA": 67.8}], "agreement": {"margin": 1.0, "all methods": {"on_each_member's_sign": {"agree": 3, "disagree": 0}, "on_each_pair's_order": {"agree": 3, "disagree": 0}}, "PBEsol against r²SCAN+rVV10": {"on_each_member's_sign": {"agree": 3, "disagree": 0}, "on_each_pair's_order": {"agree": 3, "disagree": 0}, "mean_difference": -1.93, "mean_absolute_difference_as_percent_of_the_mean_size": 5.5, "mean_absolute_difference_in_changes_between_members_as_percent_of_their_mean_size": 8.3}, "LDA against r²SCAN+rVV10": {"on_each_member's_sign": {"agree": 3, "disagree": 0}, "on_each_pair's_order": {"agree": 3, "disagree": 0}, "mean_difference": 1.73, "mean_absolute_difference_as_percent_of_the_mean_size": 4.8, "mean_absolute_difference_in_changes_between_members_as_percent_of_their_mean_size": 8.2}}}, {"quantity": "1000 over the mean static permittivity", "methods_and_checks": ["DFT in VASP at 0 K, in small ordered cells, from structures that the learned potential PET-MAD proposed. Each functional has its own relaxations. Of the checks against measurements that bear on such cells, r²SCAN+rVV10 passed 2 and missed none, as the members' records say. None was of a superlattice. Measured films of about Mg₁₃Be₃O₁₆ have a permittivity of 18 (Lee and others), nearly twice MgO's, which this method misses: r²SCAN+rVV10 gives about 9.6, against MgO's 9.5."], "members": [{"member": "BeO", "note": "By formal charges, its ions' shifts give a polarisation in µC/cm² of 57.5 in r²SCAN+rVV10, 56.8 in PBEsol and 57.3 in the LDA. Its own record lists a doubt.", "r²SCAN+rVV10": 131.3, "PBEsol": 125.8, "LDA": 130.0}, {"member": "CaO", "r²SCAN+rVV10": 24.0, "PBEsol": 26.7, "LDA": 31.7}, {"member": "ZnO", "r²SCAN+rVV10": 68.2, "PBEsol": 61.0, "LDA": 65.8}], "agreement": {"margin": 0.9, "all methods": {"on_each_member's_sign": {"agree": 3, "disagree": 0}, "on_each_pair's_order": {"agree": 3, "disagree": 0}}, "PBEsol against r²SCAN+rVV10": {"on_each_member's_sign": {"agree": 3, "disagree": 0}, "on_each_pair's_order": {"agree": 3, "disagree": 0}, "mean_difference": -3.33, "mean_absolute_difference_as_percent_of_the_mean_size": 6.9, "mean_absolute_difference_in_changes_between_members_as_percent_of_their_mean_size": 9.2}, "LDA against r²SCAN+rVV10": {"on_each_member's_sign": {"agree": 3, "disagree": 0}, "on_each_pair's_order": {"agree": 3, "disagree": 0}, "mean_difference": 1.33, "mean_absolute_difference_as_percent_of_the_mean_size": 5.1, "mean_absolute_difference_in_changes_between_members_as_percent_of_their_mean_size": 9.4}}}, {"quantity": "the permittivity between fields of ±1 MV/cm normal to the layers", "methods_and_checks": ["DFT in VASP at 0 K, in small ordered cells, from structures that the learned potential PET-MAD proposed. Each functional has its own relaxations. For such cells it has no check against measurements."], "members": [{"member": "BeO", "note": "Its own record lists a doubt.", "r²SCAN+rVV10": 7.48, "PBEsol": 7.64, "LDA": 7.57}, {"member": "CaO", "r²SCAN+rVV10": 46.6, "PBEsol": 41.7, "LDA": 35.5}, {"member": "ZnO", "r²SCAN+rVV10": 14.4, "PBEsol": 15.9, "LDA": 14.8}], "agreement": {"margin": 1.1, "all methods": {"on_each_member's_sign": {"agree": 3, "disagree": 0}, "on_each_pair's_order": {"agree": 3, "disagree": 0}}, "PBEsol against r²SCAN+rVV10": {"on_each_member's_sign": {"agree": 3, "disagree": 0}, "on_each_pair's_order": {"agree": 3, "disagree": 0}, "mean_difference": -1.08, "mean_absolute_difference_as_percent_of_the_mean_size": 9.6, "mean_absolute_difference_in_changes_between_members_as_percent_of_their_mean_size": 16.4}, "LDA against r²SCAN+rVV10": {"on_each_member's_sign": {"agree": 3, "disagree": 0}, "on_each_pair's_order": {"agree": 3, "disagree": 0}, "mean_difference": -3.54, "mean_absolute_difference_as_percent_of_the_mean_size": 16.9, "mean_absolute_difference_in_changes_between_members_as_percent_of_their_mean_size": 29.4}}}, {"quantity": "the gap, in eV", "methods_and_checks": ["DFT in VASP at 0 K, in small ordered cells, from structures that the learned potential PET-MAD proposed. Each functional has its own relaxations, but for the hybrids and any G₀W₀, which are on the r²SCAN+rVV10 structures. Of the checks against measurements that bear on such cells, HSE06 passed 1 and missed none, as the members' records say. None was of a superlattice."], "members": [{"member": "BeO", "note": "Its own record lists a doubt.", "r²SCAN+rVV10": 5.63, "PBEsol": 4.7, "LDA": 4.96, "HSE06": 6.69, "dielectric-dependent hybrid": 8.21}, {"member": "CaO", "r²SCAN+rVV10": 4.11, "PBEsol": 3.28, "LDA": 3.53, "HSE06": 4.99, "dielectric-dependent hybrid": 5.93}, {"member": "ZnO", "r²SCAN+rVV10": 2.34, "PBEsol": 1.56, "LDA": 1.8, "HSE06": 3.55, "dielectric-dependent hybrid": 4.14}], "agreement": {"margin": 0.02, "all methods": {"on_each_member's_sign": {"agree": 3, "disagree": 0}, "on_each_pair's_order": {"agree": 3, "disagree": 0}}, "PBEsol against r²SCAN+rVV10": {"on_each_member's_sign": {"agree": 3, "disagree": 0}, "on_each_pair's_order": {"agree": 3, "disagree": 0}, "mean_difference": -0.847, "mean_absolute_difference_as_percent_of_the_mean_size": 21.0, "mean_absolute_difference_in_changes_between_members_as_percent_of_their_mean_size": 4.6}, "LDA against r²SCAN+rVV10": {"on_each_member's_sign": {"agree": 3, "disagree": 0}, "on_each_pair's_order": {"agree": 3, "disagree": 0}, "mean_difference": -0.597, "mean_absolute_difference_as_percent_of_the_mean_size": 14.8, "mean_absolute_difference_in_changes_between_members_as_percent_of_their_mean_size": 4.0}, "HSE06 against r²SCAN+rVV10": {"on_each_member's_sign": {"agree": 3, "disagree": 0}, "on_each_pair's_order": {"agree": 3, "disagree": 0}, "mean_difference": 1.05, "mean_absolute_difference_as_percent_of_the_mean_size": 26.1, "mean_absolute_difference_in_changes_between_members_as_percent_of_their_mean_size": 10.0}, "dielectric-dependent hybrid against r²SCAN+rVV10": {"on_each_member's_sign": {"agree": 3, "disagree": 0}, "on_each_pair's_order": {"agree": 3, "disagree": 0}, "mean_difference": 2.07, "mean_absolute_difference_as_percent_of_the_mean_size": 51.3, "mean_absolute_difference_in_changes_between_members_as_percent_of_their_mean_size": 23.7}}}]}